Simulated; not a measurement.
{"formula": "RhSe2", "space_group": "Pa-3", "property": "relaxed structure and ground state", "method": {"name": "RPBE", "program": "dft", "in_general": "The crystal is relaxed with density functional theory in a plane-wave PAW code, using RPBE, a GGA functional, with spin. DFT starts from a learned potential's guess (PET-MAD or PET-OMat) where that lies near the starting structure, and from the starting structure too where the guess goes far. A few collinear magnetic orders are tried wherever a moment survives, and the relaxation keeps the starting symmetry unless such an order lowers it. All this is at 0 K, for perfectly ordered crystals, without zero-point energy, spin–orbit coupling, a Hubbard U or long-range dispersion forces."}, "structure": {"cell": {"a": 6.13}, "sites": [["Rh", "4a", 0, 0, 0], ["Se", "8c", 0.3785, 0.3785, 0.3785]], "relaxed_in": "RPBE", "starting_structure": "a calculated one from the Materials Project", "before_relaxation": {"space_group": "Pa-3", "cell": {"a": 6.05}, "sites": [["Rh", "4a", 0, 0, 0], ["Se", "8c", 0.3773, 0.3773, 0.3773]]}}, "values": {"volume_Å3_per_atom": 19.2, "density_g_per_cm3": 7.52, "formation_energy_eV_per_atom": -0.285, "band_gap_eV": 0.0, "magnetic_order": "none"}, "notes_on_the_results": {"notes": ["Relaxed RhSe₂: space group Pa-3, 12 atoms in the primitive cell, 19.20 Å³ per atom, 7.52 g/cm³", "Neighbours: Rh has 6 Se at 2.55 Å [RhSe₆ octahedron, angles 85 to 95°]. Se has 3 Rh at 2.55 Å and 1 Se at 2.58 Å.", "Formation energy: −0.285 eV per atom, from fcc Rh (space group Fm-3m) and trigonal Se (space group P3_121).", "Magnetism: no moments. No lower state came from starting with parallel or opposed spins.", "Band gap (RPBE): none, so it is a metal. The density of states at the Fermi level, averaged over about 0.1 eV, is 0.72 per eV per atom."]}, "run_times": {"this_calculation": ["RPBE single point, 9 runs: from 4 s (12 atoms, 128 k-points, light settings) to 52 s (24 atoms, 64 k-points, spin-polarised, light settings) on 4 vCPUs (AMD EPYC), summing to 2.4 min.", "RPBE single point (24 atoms, 4×4×4 k-mesh, spin-polarised, light settings): 6 s on 16 vCPUs (AMD EPYC).", "RPBE relaxation (12 atoms, 250 k-points, 5 steps): 18 s on 4 vCPUs (AMD EPYC).", "RPBE single point with band energies (12 atoms, 250 k-points, bands at 69 k-points): 18 s on 4 vCPUs (AMD EPYC).", "Together these used 14 vCPU-minutes."]}}